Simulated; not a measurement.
{"formula": "Bi3O4Cl", "space_group": "C2/c", "property": "relaxed structure and ground state", "method": {"name": "PBE0", "program": "dft", "in_general": "The crystal is relaxed with density functional theory in a plane-wave PAW code, using PBE0, a hybrid functional with a quarter of exact exchange, with spin. DFT starts from a learned potential's guess (PET-MAD or PET-OMat) where that lies near the starting structure, and from the starting structure too where the guess goes far. A few collinear magnetic orders are tried wherever a moment survives, and the relaxation keeps the starting symmetry unless such an order lowers it. All this is at 0 K, for perfectly ordered crystals, without zero-point energy, spin–orbit coupling, a Hubbard U or long-range dispersion forces. Here r²SCAN relaxes each crystal first and searches its magnetic orders. PBE0 then relaxes it again on a coarser k-mesh, and its energy is corrected to the usual mesh by the change that r²SCAN shows between the two. In HSE06, where we tested it, that leaves an error of about 2 meV per atom in an insulator, and up to 20 in a metal. Where both functionals give a crystal no moments and a gap of over 0.15 eV, and r²SCAN shows that the coarser mesh displaces its structure, that is corrected in the same way.", "caveats": ["Here k is in the reciprocal axes of the conventional cell. PBE0 is meant for wide gaps. In our tests, those that it put under 5 eV were 0.5 eV too wide on average, though ZnO's and AgCl's were a little too narrow.", "Spin–orbit coupling, which is left out, may narrow this gap. In our tests on 266 insulators with bismuth, pooled over methods from PBE and r²SCAN to hybrids and G₀W₀, it took 0.45 eV off the gap in the median, and up to 1.7."]}, "structure": {"cell": {"a": 19.501, "b": 5.708, "c": 5.757, "beta": 105.38}, "sites": [["Bi", "4e", 0, 0.6957, 0.25], ["Bi", "8f", 0.1452, 0.2005, 0.4411], ["O", "8f", 0.064, 0.4275, 0.4781], ["O", "8f", 0.0937, 0.0384, 0.1156], ["Cl", "4c", 0.25, 0.25, 0]], "relaxed_in": "PBE0", "starting_structure": "a measured one from the Crystallography Open Database", "before_relaxation": {"space_group": "C2/c", "cell": {"a": 19.281, "b": 5.648, "c": 5.695, "beta": 105.65}, "sites": [["Bi", "4e", 0, 0.7075, 0.25], ["Bi", "8f", 0.1466, 0.2078, 0.4332], ["O", "8f", 0.0651, 0.4337, 0.4794], ["O", "8f", 0.0931, 0.0381, 0.1074], ["Cl", "4c", 0.25, 0.25, 0]]}}, "values": {"volume_Å3_per_atom": 19.31, "density_g_per_cm3": 7.81, "formation_energy_eV_per_atom": -1.204, "band_gap_eV": 4.39, "least_direct_gap_eV": 4.39, "magnetic_order": "none"}, "measured": ["Measured at an unlisted temperature: a = 19.281 Å, b = 5.648 Å, c = 5.695 Å and β = 105.65° (Zeitschrift für Kristallographie - New Crystal Structures 213, 695, 1998; COD 8101670). The relaxed volume is 3.5% larger. In the measured cell, the relaxed fractional coordinates put every atom within 0.08 Å of its measured place."], "notes_on_the_results": {"notes": ["Relaxed Bi₃O₄Cl: space group C2/c, 16 atoms in the primitive cell, 19.31 Å³ per atom, 7.81 g/cm³", "Neighbours: Bi1 has 8 O (4 at 2.18 to 2.35 and 4 at 2.83 to 2.92 Å). Bi2 has 3 O (1 at 2.09 and 2 at 2.10 Å), 4 Cl at 3.25 to 3.71 Å and 3 Bi (2 at 3.68 and 1 at 3.77 Å) [1 more O at 3.45 Å]. O1 has 3 Bi (1 at 2.10, 1 at 2.18 and 1 at 2.35 Å). O2 has 4 Bi (2 at 2.09 to 2.10 and 2 at 2.83 to 2.92 Å, the nearest two 123° apart). Cl has 8 Bi at 3.25 to 3.71 Å. The shortest Bi–Bi distance is 3.64 Å.", "Formation energy: −1.204 eV per atom, from rhombohedral Bi (space group R-3m), O₂ molecules and Cl₂ molecules.", "Magnetism: no moments.", "r²SCAN had relaxed the crystal to 19.09 Å³ per atom.", "Band gap (PBE0): 4.39 eV, direct, at the zone-boundary point k = (1, 0, 0). Spin–orbit coupling, which is left out, may narrow this gap. In our tests on 266 insulators with bismuth, pooled over methods from PBE and r²SCAN to hybrids and G₀W₀, it took 0.45 eV off the gap in the median, and up to 1.7. On this structure r²SCAN's gap is 3.12 eV, from the zone-boundary point k = (0.5, 0.5, 0) to the zone-boundary point k = (1, 0, 0), and its least direct gap is 3.15 eV. Here k is in the reciprocal axes of the conventional cell. PBE0 is meant for wide gaps. In our tests, those that it put under 5 eV were 0.5 eV too wide on average, though ZnO's and AgCl's were a little too narrow."]}, "run_times": {"this_calculation": ["r²SCAN single point, 2 runs (16 atoms): 4 s (9 k-points) and 10 s (36 k-points, spin-polarised) on 4 vCPUs (AMD EPYC).", "r²SCAN single point (16 atoms, 128 k-points): 10 s on 16 vCPUs (AMD EPYC).", "r²SCAN relaxation, 2 runs (16 atoms): 17 s (128 k-points, 2 steps) and 24 s (36 k-points, 8 steps) on 4 vCPUs (Intel Xeon 6975P-C).", "PBE0 relaxation (16 atoms, 9 k-points, 7 steps): 32 s on 16 vCPUs (AMD EPYC).", "r²SCAN single point with band energies (16 atoms, 32 k-points, bands at 85 k-points): 9 s on 16 vCPUs (AMD EPYC).", "r²SCAN single point with band energies, 2 runs (16 atoms, 32 k-points): 8 s (bands at 21 k-points) and 8 s (bands at 15 k-points) on 4 vCPUs (AMD EPYC).", "PBE0 single point with band energies (16 atoms, 20 k-points, bands at 2 k-points): 22 s on 16 vCPUs (AMD EPYC).", "Together these used 24 vCPU-minutes."]}}